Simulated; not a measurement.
{"formula": "NaAgSnBr6", "space_group": "P312", "property": "relaxed structure and formation energy", "method": {"name": "r²SCAN+rVV10", "program": "dft"}, "notes": ["A learned potential took the relaxation's first steps, and DFT finished it. No distortion of lower symmetry was looked for, except any that an order of spins or orbitals brings, so the crystal may be unstable against one.", "The values with spin–orbit coupling rest on a further run, with no atom moved. All the others leave it out.", "The hull is built from a list of measured and predicted phases of these elements, in the same method. Most of those were relaxed by a learned potential and then loosely by DFT, which in a few left the potential's cell as it was.", "In our tests the cohesive energies of 22 transition metals missed by 0.4 eV per atom on average, and a compound carries its elements' errors in proportion.", "The formation energy is relative to bcc Na, fcc Ag, grey Sn and solid Br₂.", "Our list of phases has no other structure of this formula, so none was compared.", "r²SCAN+rVV10 puts Cu's and Ag's filled d levels too high, so such a compound's gap is typically 1 to 2 eV too narrow, and can close."], "structure": {"cell": {"a": 6.965, "c": 6.384}, "sites": [["Na", "1a", 0, 0, 0], ["Ag", "1d", "1/3", "2/3", 0.5], ["Sn", "1f", "2/3", "1/3", 0.5], ["Br", "6l", 0.3632, 0.0216, 0.7389]], "relaxed_in": "r²SCAN+rVV10", "before_relaxation": {"source": "a calculated one from the Alexandria database", "space_group": "P312", "cell": {"a": 7.137, "c": 6.613}, "sites": [["Na", "1a", 0, 0, 0], ["Ag", "1d", "1/3", "2/3", 0.5], ["Sn", "1f", "2/3", "1/3", 0.5], ["Br", "6l", 0.3682, 0.0232, 0.7332]]}}, "values": {"formation_energy_eV_per_atom": -0.888, "energy_above_hull_meV_per_atom": 37, "cohesive_energy_eV_per_atom": 2.74, "band_gap_eV": 0.95, "gap_is_direct": false, "least_direct_gap_eV": 1.22, "density_g_per_cm3": 4.51, "volume_Å3_per_atom": 29.81, "magnetic_order": "none", "formation_energy_with_spin_orbit_eV_per_atom": -0.883, "band_gap_with_spin_orbit_eV": 0.94, "least_direct_gap_with_spin_orbit_eV": 1.18, "dimensions_of_bonding": 3, "is_polar": false, "nearest_neighbours_Å": {"Sn–Br": 2.63, "Ag–Br": 2.82, "Na–Br": 2.97}, "neighbours": {"Na": "6 Br at 2.97 Å [NaBr₆ octahedron, angles 85 to 92°]", "Ag": "6 Br at 2.82 Å [AgBr₆ octahedron, angles 81 to 94°]", "Sn": "6 Br at 2.63 Å [SnBr₆ octahedron]", "Br": "1 Sn at 2.63 Å, 1 Ag at 2.82 Å and 1 Na at 2.97 Å"}, "lowest_mixture_of_other_formulas": [{"formula": "Ag2SnBr6", "space_group": "R-3", "share_of_atoms": 0.5, "formation_energy_eV_per_atom": -0.624, "structure_is_from": "our own calculations"}, {"formula": "Na2SnBr6", "space_group": "P2_1/c", "share_of_atoms": 0.5, "formation_energy_eV_per_atom": -1.226, "structure_is_by_analogy": true}], "energy_above_that_mixture_meV_per_atom": 37}, "notes_on_the_results": {"notes": ["Through its 6 Br, Na shares corners with 6 Ag and 6 Sn. Through its 6 Br, Ag shares edges with 3 Sn, and corners with 6 Na. Through its 6 Br, Sn shares edges with 3 Ag, and corners with 6 Na.", "No moments survive from a start with parallel spins.", "The band gap is indirect, from a point near k = (0, 0, 0.46) to Γ. The least direct gap lies at Γ. Here k is in the reciprocal axes of the conventional cell."], "on_the_method": {"known_error": "On compounds with a large volume per atom in our tests, it missed measured formation enthalpies by 0.06 eV per atom and volumes by 1.7% on average. Its competing phases and elements may have used any of our builds. Put on one zero, their energies agreed within 0.13 meV per atom in nine of ten, but about one magnetic run in fifty ended in another state."}}, "run_times": {"relaxation_and_ground_state": ["The learned potential PET-MAD, first guess at the structure, which DFT may not use (9 atoms): 15 s on 4 vCPUs (AMD EPYC).", "r²SCAN+rVV10 single point, 4 runs (9 atoms): from 14 s (4×4×4 k-mesh) to 24 s (150 k-points) on 4 vCPUs (Intel Xeon), summing to 76 s.", "r²SCAN+rVV10 relaxation (9 atoms, 80 k-points, 5 steps): 7 s on 16 vCPUs (Intel Xeon).", "r²SCAN+rVV10 single point with band energies (9 atoms, 96 k-points, bands at 81 k-points): 10 s on 16 vCPUs (Intel Xeon).", "r²SCAN+rVV10 single point with band energies, 2 runs (9 atoms, 96 k-points): 17 s (bands at 6 k-points) and 27 s (bands at 24 k-points) on 4 vCPUs (Intel Xeon).", "r²SCAN+rVV10+SOC single point with band energies (9 atoms, 4×4×4 k-mesh, bands at 11 k-points): 19 s on 16 vCPUs (Intel Xeon).", "Together these used 19 vCPU-minutes."]}}